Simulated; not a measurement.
{"material": "amorphous Be₀.₈Ta₀.₂O₁.₃ on GaN", "family": "amorphous insulators on GaN and silicon carbide", "design": {"channel": "GaN", "host": "Be", "guest": "Ta", "share": 0.2, "nitrogen": 0}, "what": "one periodic stack of amorphous Be₀.₈Ta₀.₂O₁.₃ and GaN(0001), with two interfaces", "formula": "Be48Ga120Ta12H18N120O87", "method": "Quenched from the melt with the learned potential PET-MAD, and partly relaxed in r²SCAN with the channel's inner planes held. The barriers use this stack's line-up, HSE06 edges for the channel, and dielectric-dependent PBE0 edges for the vibrating glass. The channel is two mirrored halves, whose backs are capped with hydrogen and face each other across a gap.", "check_against_measurements": {"summary": "Barriers for holes were compared with 18 photoemission values from three groups, mostly of simple oxides on GaN. A change of insulator within one group's values was 0.63 eV off, against 1.03 eV for predicting no change, but among the metal oxides alone it was hardly better than predicting no change. Barriers for electrons failed the same check (1.6 eV off, no better than no change), and oxynitrides, the interface's own dipole and the other properties are unchecked.", "properties": {"barrier for holes": {"bar": "missed, with an error in a change of 0.63 eV, where 0.5 was allowed and predicting no change gives 1.03", "least_change_taken_as_resolved": "0.65 eV"}}, "failed": {"barrier for electrons": "an error in a change of 1.63 eV, against a bar of 0.50 and 1.60 for predicting no change"}}, "known_limit": "Against 12 measured cases on GaN and SiC, ten of this method's conduction edges were within about 0.8 eV, as often high as low. MgO's was about 3 eV too low, and that of an oxide of Al and Ti 1.5 eV too high. So a change in the barrier for electrons between insulators was no better than predicting none.", "caveats": ["By our own rule, a cell is partly crystallised if its cations' strongest Bragg peak is over half a perfect crystal's. Glassy ones have 0.15 to 0.4 of it, and some lie between.", "The hybrid's gaps of these glasses can miss those of real films by about 2 eV either way. Silica's is 9.9 eV against a measured 8.9 (Afanas'ev and Stesmans, 2000), and MgO's barriers on GaN are 2.3 eV for holes and 0.1 for electrons, against a measured 1.2 and 2.8 (Supardan and colleagues, 2019)."], "quench_ps": 14.1, "partly_crystallised": false, "strongest_bragg_peak_of_the_cations": 0.159, "barriers_ev": {"electrons": 2.154, "holes": 1.633}, "r2scan_gap_at_one_k_point_ev": 2.13, "largest_force_left_ev_angstrom": 0.124, "structure_from_learned_potential": {"lattice_angstrom": [[9.567, 5.524, 0.0], [-9.567, 5.524, 0.0], [0.0, 0.0, 44.777]], "sites_fractional": [["Ga", 0.9985, 0.4984, 0.6254], ["Ga", 0.1678, 0.8267, 0.6233], ["Ga", 0.9986, 0.9978, 0.6252], ["Ga", 0.1595, 0.3303, 0.6287], ["Ga", 0.3244, 0.6562, 0.6283], ["Ga", 0.3405, 0.1686, 0.6285], ["Ga", 0.5026, 0.4968, 0.6251], ["Ga", 0.6621, 0.8268, 0.6253], ["Ga", 0.4962, 0.994, 0.6252], ["Ga", 0.6686, 0.3343, 0.627], ["Ga", 0.833, 0.6659, 0.6256], ["Ga", 0.8264, 0.1572, 0.6249], ["N", 0.166, 0.6593, 0.6102], ["N", 0.3317, 0.9996, 0.6122], ["N", 0.1691, 0.1666, 0.6146], ["N", 0.3317, 0.4936, 0.6135], ["N", 0.4938, 0.8241, 0.6126], ["N", 0.5021, 0.3316, 0.6115], ["N", 0.667, 0.6645, 0.6113], ["N", 0.8305, 0.9924, 0.6108], ["N", 0.6618, 0.1641, 0.6124], ["N", 0.8333, 0.4999, 0.6117], ["N", 0.0014, 0.8334, 0.6115], ["N", 0.993, 0.3269, 0.6121], ["Ga", 0.167, 0.6652, 0.5677], ["Ga", 0.3333, 0.0009, 0.5685], ["Ga", 0.1679, 0.1674, 0.5696], ["Ga", 0.3329, 0.4993, 0.5694], ["Ga", 0.4987, 0.8314, 0.5688], ["Ga", 0.5004, 0.3329, 0.5685], ["Ga", 0.6669, 0.6665, 0.5681], ["Ga", 0.833, 0.9988, 0.5679], ["Ga", 0.666, 0.1669, 0.5686], ["Ga", 0.8333, 0.4999, 0.5684], ["Ga", 0.9998, 0.8334, 0.5682], ["Ga", 0.9995, 0.3326, 0.5687], ["N", 0.0, 0.5, 0.5543], ["N", 0.1667, 0.8333, 0.5543], ["N", 0.0, 0.0, 0.5543], ["N", 0.1667, 0.3333, 0.5543], ["N", 0.3333, 0.6667, 0.5543], ["N", 0.3333, 0.1667, 0.5543], ["N", 0.5, 0.5, 0.5543], ["N", 0.6667, 0.8333, 0.5543], ["N", 0.5, 0.0, 0.5543], ["N", 0.6667, 0.3333, 0.5543], ["N", 0.8333, 0.6667, 0.5543], ["N", 0.8333, 0.1667, 0.5543], ["Ga", 0.0, 0.5, 0.5106], ["Ga", 0.1667, 0.8333, 0.5106], ["Ga", 0.0, 0.0, 0.5106], ["Ga", 0.1667, 0.3333, 0.5106], ["Ga", 0.3333, 0.6667, 0.5106], ["Ga", 0.3333, 0.1667, 0.5106], ["Ga", 0.5, 0.5, 0.5106], ["Ga", 0.6667, 0.8333, 0.5106], ["Ga", 0.5, 0.0, 0.5106], ["Ga", 0.6667, 0.3333, 0.5106], ["Ga", 0.8333, 0.6667, 0.5106], ["Ga", 0.8333, 0.1667, 0.5106], ["N", 0.1667, 0.6667, 0.4963], ["N", 0.3333, 1.0, 0.4963], ["N", 0.1667, 0.1667, 0.4963], ["N", 0.3333, 0.5, 0.4963], ["N", 0.5, 0.8333, 0.4963], ["N", 0.5, 0.3333, 0.4963], ["N", 0.6667, 0.6667, 0.4963], ["N", 0.8333, 1.0, 0.4963], ["N", 0.6667, 0.1667, 0.4963], ["N", 0.8333, 0.5, 0.4963], ["N", 0.0, 0.8333, 0.4963], ["N", 1.0, 0.3333, 0.4963], ["Ga", 0.1667, 0.6667, 0.4526], ["Ga", 0.3333, 1.0, 0.4526], ["Ga", 0.1667, 0.1667, 0.4526], ["Ga", 0.3333, 0.5, 0.4526], ["Ga", 0.5, 0.8333, 0.4526], ["Ga", 0.5, 0.3333, 0.4526], ["Ga", 0.6667, 0.6667, 0.4526], ["Ga", 0.8333, 1.0, 0.4526], ["Ga", 0.6667, 0.1667, 0.4526], ["Ga", 0.8333, 0.5, 0.4526], ["Ga", 0.0, 0.8333, 0.4526], ["Ga", 1.0, 0.3333, 0.4526], ["N", 0.0, 0.5, 0.4383], ["N", 0.1667, 0.8333, 0.4383], ["N", 0.0, 0.0, 0.4383], ["N", 0.1667, 0.3333, 0.4383], ["N", 0.3333, 0.6667, 0.4383], ["N", 0.3333, 0.1667, 0.4383], ["N", 0.5, 0.5, 0.4383], ["N", 0.6667, 0.8333, 0.4383], ["N", 0.5, 0.0, 0.4383], ["N", 0.6667, 0.3333, 0.4383], ["N", 0.8333, 0.6667, 0.4383], ["N", 0.8333, 0.1667, 0.4383], ["Ga", 0.0, 0.5, 0.3946], ["Ga", 0.1667, 0.8333, 0.3946], ["Ga", 0.0, 0.0, 0.3946], ["Ga", 0.1667, 0.3333, 0.3946], ["Ga", 0.3333, 0.6667, 0.3946], ["Ga", 0.3333, 0.1667, 0.3946], ["Ga", 0.5, 0.5, 0.3946], ["Ga", 0.6667, 0.8333, 0.3946], ["Ga", 0.5, 0.0, 0.3946], ["Ga", 0.6667, 0.3333, 0.3946], ["Ga", 0.8333, 0.6667, 0.3946], ["Ga", 0.8333, 0.1667, 0.3946], ["N", 0.1667, 0.6667, 0.3803], ["N", 0.3333, 1.0, 0.3803], ["N", 0.1667, 0.1667, 0.3803], ["N", 0.3333, 0.5, 0.3803], ["N", 0.5, 0.8333, 0.3803], ["N", 0.5, 0.3333, 0.3803], ["N", 0.6667, 0.6667, 0.3803], ["N", 0.8333, 1.0, 0.3803], ["N", 0.6667, 0.1667, 0.3803], ["N", 0.8333, 0.5, 0.3803], ["N", 0.0, 0.8333, 0.3803], ["N", 1.0, 0.3333, 0.3803], ["H", 0.3333, 1.0, 0.3575], ["H", 0.1667, 0.1667, 0.3575], ["H", 0.3333, 0.5, 0.3575], ["H", 0.5, 0.8333, 0.3575], ["H", 0.6667, 0.6667, 0.3575], ["H", 0.6667, 0.1667, 0.3575], ["H", 0.8333, 0.5, 0.3575], ["H", 0.0, 0.8333, 0.3575], ["H", 1.0, 0.3333, 0.3575], ["Ga", 0.0089, 0.5052, 0.001], ["Ga", 0.1715, 0.8365, 0.001], ["Ga", 0.9992, 0.0013, 0.9965], ["Ga", 0.1678, 0.3357, 0.0041], ["Ga", 0.3356, 0.6697, 0.0016], ["Ga", 0.3374, 0.1713, 0.001], ["Ga", 0.501, 0.505, 0.0006], ["Ga", 0.6654, 0.8351, 0.9986], ["Ga", 0.5051, 0.009, 0.9989], ["Ga", 0.6833, 0.3457, 0.0004], ["Ga", 0.8363, 0.6715, 0.9972], ["Ga", 0.8336, 0.1703, 0.9982], ["N", 0.1711, 0.6715, 0.0156], ["N", 0.3375, 0.0055, 0.0142], ["N", 0.165, 0.164, 0.0142], ["N", 0.3365, 0.5029, 0.0168], ["N", 0.5026, 0.8403, 0.0136], ["N", 0.509, 0.3395, 0.0132], ["N", 0.6699, 0.6702, 0.0137], ["N", 0.8335, 0.003, 0.0123], ["N", 0.6717, 0.1728, 0.0148], ["N", 0.8449, 0.5135, 0.0145], ["N", 0.0026, 0.8377, 0.0127], ["N", 0.9976, 0.3318, 0.0153], ["Ga", 0.1672, 0.667, 0.0585], ["Ga", 0.3344, 0.0006, 0.0579], ["Ga", 0.1655, 0.1648, 0.0579], ["Ga", 0.3344, 0.5008, 0.0592], ["Ga", 0.5009, 0.8347, 0.0575], ["Ga", 0.5018, 0.3346, 0.0575], ["Ga", 0.6677, 0.6673, 0.0573], ["Ga", 0.8336, 0.0008, 0.0567], ["Ga", 0.6677, 0.1673, 0.0578], ["Ga", 0.8351, 0.5026, 0.0578], ["Ga", 0.9998, 0.8337, 0.0569], ["Ga", 0.9984, 0.3324, 0.0584], ["N", 0.0, 0.5, 0.0723], ["N", 0.1667, 0.8333, 0.0723], ["N", 0.0, 0.0, 0.0723], ["N", 0.1667, 0.3333, 0.0723], ["N", 0.3333, 0.6667, 0.0723], ["N", 0.3333, 0.1667, 0.0723], ["N", 0.5, 0.5, 0.0723], ["N", 0.6667, 0.8333, 0.0723], ["N", 0.5, 0.0, 0.0723], ["N", 0.6667, 0.3333, 0.0723], ["N", 0.8333, 0.6667, 0.0723], ["N", 0.8333, 0.1667, 0.0723], ["Ga", 0.0, 0.5, 0.116], ["Ga", 0.1667, 0.8333, 0.116], ["Ga", 0.0, 0.0, 0.116], ["Ga", 0.1667, 0.3333, 0.116], ["Ga", 0.3333, 0.6667, 0.116], ["Ga", 0.3333, 0.1667, 0.116], ["Ga", 0.5, 0.5, 0.116], ["Ga", 0.6667, 0.8333, 0.116], ["Ga", 0.5, 0.0, 0.116], ["Ga", 0.6667, 0.3333, 0.116], ["Ga", 0.8333, 0.6667, 0.116], ["Ga", 0.8333, 0.1667, 0.116], ["N", 0.1667, 0.6667, 0.1303], ["N", 0.3333, 1.0, 0.1303], ["N", 0.1667, 0.1667, 0.1303], ["N", 0.3333, 0.5, 0.1303], ["N", 0.5, 0.8333, 0.1303], ["N", 0.5, 0.3333, 0.1303], ["N", 0.6667, 0.6667, 0.1303], ["N", 0.8333, 1.0, 0.1303], ["N", 0.6667, 0.1667, 0.1303], ["N", 0.8333, 0.5, 0.1303], ["N", 0.0, 0.8333, 0.1303], ["N", 1.0, 0.3333, 0.1303], ["Ga", 0.1667, 0.6667, 0.174], ["Ga", 0.3333, 1.0, 0.174], ["Ga", 0.1667, 0.1667, 0.174], ["Ga", 0.3333, 0.5, 0.174], ["Ga", 0.5, 0.8333, 0.174], ["Ga", 0.5, 0.3333, 0.174], ["Ga", 0.6667, 0.6667, 0.174], ["Ga", 0.8333, 1.0, 0.174], ["Ga", 0.6667, 0.1667, 0.174], ["Ga", 0.8333, 0.5, 0.174], ["Ga", 0.0, 0.8333, 0.174], ["Ga", 1.0, 0.3333, 0.174], ["N", 0.0, 0.5, 0.1883], ["N", 0.1667, 0.8333, 0.1883], ["N", 0.0, 0.0, 0.1883], ["N", 0.1667, 0.3333, 0.1883], ["N", 0.3333, 0.6667, 0.1883], ["N", 0.3333, 0.1667, 0.1883], ["N", 0.5, 0.5, 0.1883], ["N", 0.6667, 0.8333, 0.1883], ["N", 0.5, 0.0, 0.1883], ["N", 0.6667, 0.3333, 0.1883], ["N", 0.8333, 0.6667, 0.1883], ["N", 0.8333, 0.1667, 0.1883], ["Ga", 0.0, 0.5, 0.232], ["Ga", 0.1667, 0.8333, 0.232], ["Ga", 0.0, 0.0, 0.232], ["Ga", 0.1667, 0.3333, 0.232], ["Ga", 0.3333, 0.6667, 0.232], ["Ga", 0.3333, 0.1667, 0.232], ["Ga", 0.5, 0.5, 0.232], ["Ga", 0.6667, 0.8333, 0.232], ["Ga", 0.5, 0.0, 0.232], ["Ga", 0.6667, 0.3333, 0.232], ["Ga", 0.8333, 0.6667, 0.232], ["Ga", 0.8333, 0.1667, 0.232], ["N", 0.1667, 0.6667, 0.2463], ["N", 0.3333, 1.0, 0.2463], ["N", 0.1667, 0.1667, 0.2463], ["N", 0.3333, 0.5, 0.2463], ["N", 0.5, 0.8333, 0.2463], ["N", 0.5, 0.3333, 0.2463], ["N", 0.6667, 0.6667, 0.2463], ["N", 0.8333, 1.0, 0.2463], ["N", 0.6667, 0.1667, 0.2463], ["N", 0.8333, 0.5, 0.2463], ["N", 0.0, 0.8333, 0.2463], ["N", 1.0, 0.3333, 0.2463], ["H", 0.3333, 1.0, 0.2691], ["H", 0.1667, 0.1667, 0.2691], ["H", 0.3333, 0.5, 0.2691], ["H", 0.5, 0.8333, 0.2691], ["H", 0.6667, 0.6667, 0.2691], ["H", 0.6667, 0.1667, 0.2691], ["H", 0.8333, 0.5, 0.2691], ["H", 0.0, 0.8333, 0.2691], ["H", 1.0, 0.3333, 0.2691], ["O", 0.1234, 0.3377, 0.6683], ["Be", 0.1558, 0.6552, 0.6798], ["Be", 0.1393, 0.5654, 0.7368], ["O", 0.6934, 0.6656, 0.7138], ["Be", 0.0163, 0.3797, 0.6841], ["Ta", 0.5405, 0.6458, 0.6951], ["O", 0.9913, 0.5538, 0.8597], ["O", 0.634, 0.0575, 0.7127], ["Be", 0.7058, 0.5647, 0.7852], ["O", 0.3992, 0.2055, 0.6679], ["O", 0.3817, 0.9606, 0.9078], ["O", 0.8419, 0.2276, 0.7563], ["O", 0.2609, 0.5926, 0.7601], ["O", 0.6193, 0.2095, 0.9161], ["Be", 0.2305, 0.4647, 0.6903], ["Ta", 0.4798, 0.594, 0.8317], ["O", 0.642, 0.9864, 0.9131], ["O", 0.5478, 0.1706, 0.7555], ["Be", 0.8591, 0.4876, 0.8348], ["Ta", 0.0573, 0.3051, 0.8999], ["O", 0.7813, 0.0881, 0.6628], ["O", 0.9414, 0.0912, 0.8152], ["Be", 0.6494, 0.7658, 0.7769], ["O", 0.0211, 0.894, 0.8025], ["O", 0.0352, 0.7707, 0.7588], ["O", 0.6839, 0.3647, 0.668], ["Ta", 0.6077, 0.1834, 0.8355], ["Ta", 0.4482, 0.9228, 0.7051], ["Be", 0.7899, 0.0884, 0.9272], ["O", 0.4497, 0.9058, 0.7535], ["Be", 0.3696, 0.5252, 0.7659], ["O", 0.69, 0.3857, 0.851], ["O", 0.9498, 0.3922, 0.9105], ["O", 0.5386, 0.0635, 0.9598], ["O", 0.3664, 0.4774, 0.7058], ["O", 0.1544, 0.2024, 0.9162], ["Ta", 0.1886, 0.8306, 0.9204], ["Be", 0.3533, 0.3464, 0.7254], ["Be", 0.9252, 0.3813, 0.7812], ["Be", 0.6345, 0.8278, 0.919], ["O", 0.6622, 0.8118, 0.6677], ["O", 0.2174, 0.1745, 0.8038], ["Be", 0.392, 0.0248, 0.7542], ["O", 0.4714, 0.1772, 0.868], ["Be", 0.1939, 0.5073, 0.952], ["O", 0.608, 0.7689, 0.8142], ["O", 0.1845, 0.3602, 0.9636], ["Be", 0.6621, 0.5109, 0.8348], ["O", 0.8248, 0.5985, 0.8197], ["O", 0.3307, 0.3693, 0.7583], ["O", 0.3531, 0.6224, 0.859], ["O", 0.2397, 0.4643, 0.9149], ["O", 0.7871, 0.1896, 0.8556], ["Be", 0.9364, 0.5254, 0.8956], ["O", 0.9956, 0.5003, 0.6672], ["Be", 0.9284, 0.8247, 0.7691], ["Be", 0.4141, 0.7334, 0.7517], ["O", 0.1207, 0.9493, 0.913], ["O", 0.1719, 0.7016, 0.7154], ["O", 0.5433, 0.5096, 0.666], ["O", 0.0531, 0.8624, 0.7054], ["O", 0.3346, 0.6454, 0.9613], ["O", 0.2027, 0.8358, 0.9607], ["Be", 0.2805, 0.3238, 0.7904], ["Be", 0.3249, 0.121, 0.7995], ["O", 0.705, 0.4572, 0.7604], ["Ta", 0.1969, 0.6802, 0.8551], ["Be", 0.1318, 0.8779, 0.7824], ["Be", 0.8995, 0.3744, 0.9473], ["O", 0.1046, 0.4356, 0.7149], ["O", 0.457, 0.9482, 0.665], ["O", 0.0822, 0.3251, 0.8581], ["O", 0.82, 0.1895, 0.9548], ["Be", 0.7744, 0.141, 0.6944], ["Ta", 0.5951, 0.337, 0.8932], ["O", 0.7723, 0.7282, 0.7767], ["O", 0.2764, 0.617, 0.6687], ["O", 0.6515, 0.8038, 0.9577], ["O", 0.8276, 0.6877, 0.9558], ["Ta", 0.656, 0.0765, 0.7628], ["O", 0.5064, 0.6676, 0.7612], ["Be", 0.3469, 0.6272, 0.8985], ["Be", 0.8054, 0.9682, 0.6756], ["Be", 0.0609, 0.0554, 0.8081], ["O", 0.8448, 0.5369, 0.7099], ["Be", 0.2, 0.5295, 0.7947], ["O", 0.8636, 0.6956, 0.6662], ["O", 0.0419, 0.4885, 0.9612], ["Be", 0.0699, 0.0402, 0.9283], ["O", 0.5316, 0.0058, 0.857], ["Ta", 0.9384, 0.2487, 0.8288], ["O", 0.9629, 0.9776, 0.9554], ["Be", 0.8447, 0.5105, 0.7437], ["O", 0.456, 0.3676, 0.9077], ["O", 0.4603, 0.7562, 0.7124], ["O", 0.967, 0.9676, 0.7485], ["O", 0.055, 0.3769, 0.7963], ["O", 0.5703, 0.5044, 0.8064], ["Be", 0.581, 0.324, 0.746], ["O", 0.1442, 0.7795, 0.6628], ["O", 0.8609, 0.3004, 0.6997], ["O", 0.3527, 0.0212, 0.7173], ["O", 0.7065, 0.9279, 0.7617], ["O", 0.7797, 0.8265, 0.911], ["Be", 0.6704, 0.2095, 0.9502], ["O", 0.2206, 0.1749, 0.7118], ["Be", 0.3965, 0.9967, 0.873], ["O", 0.9683, 0.9922, 0.6672], ["O", 0.2494, 0.867, 0.857], ["O", 0.2016, 0.6444, 0.8148], ["Be", 0.3636, 0.1618, 0.7024], ["O", 0.9091, 0.1283, 0.9055], ["Be", 0.7359, 0.8632, 0.8354], ["O", 0.3306, 0.204, 0.9605], ["O", 0.7717, 0.4969, 0.9043], ["Be", 0.0169, 0.7771, 0.6756], ["O", 0.2785, 0.9968, 0.7776], ["Be", 0.8546, 0.622, 0.9279], ["O", 0.7512, 0.3644, 0.9614], ["O", 0.8436, 0.821, 0.8468], ["Be", 0.8943, 0.7639, 0.8224], ["O", 0.4894, 0.6962, 0.914], ["O", 0.4754, 0.1839, 0.8108], ["Be", 0.8328, 0.9749, 0.7427], ["Be", 0.943, 0.3489, 0.7314], ["O", 0.2348, 0.6853, 0.8986], ["O", 0.0027, 0.6657, 0.915], ["Be", 0.5239, 0.0275, 0.9249], ["O", 0.708, 0.9123, 0.8641], ["Be", 0.7972, 0.8527, 0.8781], ["O", 0.3196, 0.4782, 0.8046], ["O", 0.4873, 0.3168, 0.7167], ["Be", 0.8149, 0.8229, 0.9447], ["Be", 0.7896, 0.6245, 0.6962], ["Be", 0.8334, 0.4262, 0.6858], ["O", 0.6562, 0.0863, 0.8034], ["Ta", 0.3246, 0.3416, 0.9388], ["Be", 0.0951, 0.7745, 0.7282], ["O", 0.9672, 0.4815, 0.7525], ["O", 0.5742, 0.5477, 0.8592], ["Ta", 0.0406, 0.0261, 0.7084], ["O", 0.8372, 0.3554, 0.8122], ["Be", 0.6526, 0.0017, 0.8758], ["Be", 0.4803, 0.6612, 0.948], ["O", 0.859, 0.0342, 0.71], ["O", 0.4724, 0.5098, 0.9591], ["Be", 0.5371, 0.35, 0.68]]}, "structure_after_r2scan": {"lattice_angstrom": [[9.567, 5.524, 0.0], [-9.567, 5.524, 0.0], [0.0, 0.0, 44.777]], "sites_fractional": [["Ga", 0.9973, 0.4981, 0.6255], ["Ga", 0.1662, 0.8262, 0.6236], ["Ga", 0.9979, 0.9979, 0.6257], ["Ga", 0.1582, 0.33, 0.6287], ["Ga", 0.324, 0.6565, 0.6283], ["Ga", 0.3387, 0.1679, 0.6286], ["Ga", 0.5004, 0.4958, 0.6246], ["Ga", 0.6612, 0.8268, 0.6253], ["Ga", 0.4946, 0.9931, 0.626], ["Ga", 0.6671, 0.3348, 0.6272], ["Ga", 0.8315, 0.6661, 0.6256], ["Ga", 0.8251, 0.1565, 0.6252], ["N", 0.1651, 0.6592, 0.6105], ["N", 0.3307, 0.9987, 0.6125], ["N", 0.1679, 0.1666, 0.6145], ["N", 0.3298, 0.4936, 0.6133], ["N", 0.493, 0.8246, 0.6127], ["N", 0.5008, 0.3307, 0.6115], ["N", 0.6656, 0.6641, 0.6112], ["N", 0.8296, 0.9926, 0.6111], ["N", 0.6604, 0.1636, 0.6129], ["N", 0.8323, 0.4999, 0.6118], ["N", 0.0002, 0.8333, 0.6117], ["N", 0.9916, 0.3267, 0.6122], ["Ga", 0.1669, 0.6653, 0.5678], ["Ga", 0.3333, 0.0008, 0.5688], ["Ga", 0.1677, 0.1674, 0.5697], ["Ga", 0.3324, 0.4994, 0.5693], ["Ga", 0.4985, 0.8315, 0.5689], ["Ga", 0.5003, 0.3327, 0.5685], ["Ga", 0.6669, 0.6666, 0.5681], ["Ga", 0.8329, 0.9989, 0.568], ["Ga", 0.6657, 0.1668, 0.5689], ["Ga", 0.8332, 0.4999, 0.5685], ["Ga", 0.9998, 0.8335, 0.5683], ["Ga", 0.9992, 0.3326, 0.5688], ["N", 0.0, 0.5, 0.5543], ["N", 0.1667, 0.8333, 0.5543], ["N", 0.0, 0.0, 0.5543], ["N", 0.1667, 0.3333, 0.5543], ["N", 0.3333, 0.6667, 0.5543], ["N", 0.3333, 0.1667, 0.5543], ["N", 0.5, 0.5, 0.5543], ["N", 0.6667, 0.8333, 0.5543], ["N", 0.5, 0.0, 0.5543], ["N", 0.6667, 0.3333, 0.5543], ["N", 0.8333, 0.6667, 0.5543], ["N", 0.8333, 0.1667, 0.5543], ["Ga", 0.0, 0.5, 0.5106], ["Ga", 0.1667, 0.8333, 0.5106], ["Ga", 0.0, 0.0, 0.5106], ["Ga", 0.1667, 0.3333, 0.5106], ["Ga", 0.3333, 0.6667, 0.5106], ["Ga", 0.3333, 0.1667, 0.5106], ["Ga", 0.5, 0.5, 0.5106], ["Ga", 0.6667, 0.8333, 0.5106], ["Ga", 0.5, 0.0, 0.5106], ["Ga", 0.6667, 0.3333, 0.5106], ["Ga", 0.8333, 0.6667, 0.5106], ["Ga", 0.8333, 0.1667, 0.5106], ["N", 0.1667, 0.6667, 0.4963], ["N", 0.3333, 1.0, 0.4963], ["N", 0.1667, 0.1667, 0.4963], ["N", 0.3333, 0.5, 0.4963], ["N", 0.5, 0.8333, 0.4963], ["N", 0.5, 0.3333, 0.4963], ["N", 0.6667, 0.6667, 0.4963], ["N", 0.8333, 1.0, 0.4963], ["N", 0.6667, 0.1667, 0.4963], ["N", 0.8333, 0.5, 0.4963], ["N", 0.0, 0.8333, 0.4963], ["N", 1.0, 0.3333, 0.4963], ["Ga", 0.1667, 0.6667, 0.4526], ["Ga", 0.3333, 1.0, 0.4526], ["Ga", 0.1667, 0.1667, 0.4526], ["Ga", 0.3333, 0.5, 0.4526], ["Ga", 0.5, 0.8333, 0.4526], ["Ga", 0.5, 0.3333, 0.4526], ["Ga", 0.6667, 0.6667, 0.4526], ["Ga", 0.8333, 1.0, 0.4526], ["Ga", 0.6667, 0.1667, 0.4526], ["Ga", 0.8333, 0.5, 0.4526], ["Ga", 0.0, 0.8333, 0.4526], ["Ga", 1.0, 0.3333, 0.4526], ["N", 0.0, 0.5, 0.4383], ["N", 0.1667, 0.8333, 0.4383], ["N", 0.0, 0.0, 0.4383], ["N", 0.1667, 0.3333, 0.4383], ["N", 0.3333, 0.6667, 0.4383], ["N", 0.3333, 0.1667, 0.4383], ["N", 0.5, 0.5, 0.4383], ["N", 0.6667, 0.8333, 0.4383], ["N", 0.5, 0.0, 0.4383], ["N", 0.6667, 0.3333, 0.4383], ["N", 0.8333, 0.6667, 0.4383], ["N", 0.8333, 0.1667, 0.4383], ["Ga", 0.0, 0.5, 0.3946], ["Ga", 0.1667, 0.8333, 0.3946], ["Ga", 0.0, 0.0, 0.3946], ["Ga", 0.1667, 0.3333, 0.3946], ["Ga", 0.3333, 0.6667, 0.3946], ["Ga", 0.3333, 0.1667, 0.3946], ["Ga", 0.5, 0.5, 0.3946], ["Ga", 0.6667, 0.8333, 0.3946], ["Ga", 0.5, 0.0, 0.3946], ["Ga", 0.6667, 0.3333, 0.3946], ["Ga", 0.8333, 0.6667, 0.3946], ["Ga", 0.8333, 0.1667, 0.3946], ["N", 0.1667, 0.6667, 0.3803], ["N", 0.3333, 1.0, 0.3803], ["N", 0.1667, 0.1667, 0.3803], ["N", 0.3333, 0.5, 0.3803], ["N", 0.5, 0.8333, 0.3803], ["N", 0.5, 0.3333, 0.3803], ["N", 0.6667, 0.6667, 0.3803], ["N", 0.8333, 1.0, 0.3803], ["N", 0.6667, 0.1667, 0.3803], ["N", 0.8333, 0.5, 0.3803], ["N", 0.0, 0.8333, 0.3803], ["N", 1.0, 0.3333, 0.3803], ["H", 0.3333, 1.0, 0.3575], ["H", 0.1667, 0.1667, 0.3575], ["H", 0.3333, 0.5, 0.3575], ["H", 0.5, 0.8333, 0.3575], ["H", 0.6667, 0.6667, 0.3575], ["H", 0.6667, 0.1667, 0.3575], ["H", 0.8333, 0.5, 0.3575], ["H", 0.0, 0.8333, 0.3575], ["H", 1.0, 0.3333, 0.3575], ["Ga", 0.008, 0.5046, 0.0014], ["Ga", 0.1707, 0.836, 0.0015], ["Ga", 0.9985, 0.0007, 0.997], ["Ga", 0.1675, 0.3355, 0.0038], ["Ga", 0.3348, 0.6691, 0.0018], ["Ga", 0.3365, 0.1711, 0.0012], ["Ga", 0.5003, 0.504, 0.0007], ["Ga", 0.6642, 0.8338, 0.9992], ["Ga", 0.5046, 0.0088, 0.9995], ["Ga", 0.6824, 0.3448, 0.0006], ["Ga", 0.8356, 0.6707, 0.9977], ["Ga", 0.8329, 0.1694, 0.9986], ["N", 0.1706, 0.671, 0.0158], ["N", 0.3368, 0.0054, 0.0143], ["N", 0.1647, 0.1643, 0.0142], ["N", 0.336, 0.5023, 0.0168], ["N", 0.5016, 0.8397, 0.0139], ["N", 0.5084, 0.3389, 0.0133], ["N", 0.6692, 0.6691, 0.014], ["N", 0.8327, 0.0021, 0.0126], ["N", 0.6718, 0.1727, 0.0151], ["N", 0.8442, 0.5126, 0.0147], ["N", 0.0021, 0.8371, 0.013], ["N", 0.9974, 0.3312, 0.0154], ["Ga", 0.1671, 0.667, 0.0587], ["Ga", 0.3343, 0.0007, 0.0579], ["Ga", 0.1654, 0.1651, 0.0579], ["Ga", 0.3342, 0.5006, 0.0591], ["Ga", 0.5006, 0.8346, 0.0576], ["Ga", 0.5017, 0.3345, 0.0575], ["Ga", 0.6674, 0.667, 0.0575], ["Ga", 0.8334, 0.0008, 0.0569], ["Ga", 0.6677, 0.1673, 0.058], ["Ga", 0.835, 0.5026, 0.0579], ["Ga", 0.9996, 0.8337, 0.057], ["Ga", 0.9985, 0.3323, 0.0584], ["N", 0.0, 0.5, 0.0723], ["N", 0.1667, 0.8333, 0.0723], ["N", 0.0, 0.0, 0.0723], ["N", 0.1667, 0.3333, 0.0723], ["N", 0.3333, 0.6667, 0.0723], ["N", 0.3333, 0.1667, 0.0723], ["N", 0.5, 0.5, 0.0723], ["N", 0.6667, 0.8333, 0.0723], ["N", 0.5, 0.0, 0.0723], ["N", 0.6667, 0.3333, 0.0723], ["N", 0.8333, 0.6667, 0.0723], ["N", 0.8333, 0.1667, 0.0723], ["Ga", 0.0, 0.5, 0.116], ["Ga", 0.1667, 0.8333, 0.116], ["Ga", 0.0, 0.0, 0.116], ["Ga", 0.1667, 0.3333, 0.116], ["Ga", 0.3333, 0.6667, 0.116], ["Ga", 0.3333, 0.1667, 0.116], ["Ga", 0.5, 0.5, 0.116], ["Ga", 0.6667, 0.8333, 0.116], ["Ga", 0.5, 0.0, 0.116], ["Ga", 0.6667, 0.3333, 0.116], ["Ga", 0.8333, 0.6667, 0.116], ["Ga", 0.8333, 0.1667, 0.116], ["N", 0.1667, 0.6667, 0.1303], ["N", 0.3333, 1.0, 0.1303], ["N", 0.1667, 0.1667, 0.1303], ["N", 0.3333, 0.5, 0.1303], ["N", 0.5, 0.8333, 0.1303], ["N", 0.5, 0.3333, 0.1303], ["N", 0.6667, 0.6667, 0.1303], ["N", 0.8333, 1.0, 0.1303], ["N", 0.6667, 0.1667, 0.1303], ["N", 0.8333, 0.5, 0.1303], ["N", 0.0, 0.8333, 0.1303], ["N", 1.0, 0.3333, 0.1303], ["Ga", 0.1667, 0.6667, 0.174], ["Ga", 0.3333, 1.0, 0.174], ["Ga", 0.1667, 0.1667, 0.174], ["Ga", 0.3333, 0.5, 0.174], ["Ga", 0.5, 0.8333, 0.174], ["Ga", 0.5, 0.3333, 0.174], ["Ga", 0.6667, 0.6667, 0.174], ["Ga", 0.8333, 1.0, 0.174], ["Ga", 0.6667, 0.1667, 0.174], ["Ga", 0.8333, 0.5, 0.174], ["Ga", 0.0, 0.8333, 0.174], ["Ga", 1.0, 0.3333, 0.174], ["N", 0.0, 0.5, 0.1883], ["N", 0.1667, 0.8333, 0.1883], ["N", 0.0, 0.0, 0.1883], ["N", 0.1667, 0.3333, 0.1883], ["N", 0.3333, 0.6667, 0.1883], ["N", 0.3333, 0.1667, 0.1883], ["N", 0.5, 0.5, 0.1883], ["N", 0.6667, 0.8333, 0.1883], ["N", 0.5, 0.0, 0.1883], ["N", 0.6667, 0.3333, 0.1883], ["N", 0.8333, 0.6667, 0.1883], ["N", 0.8333, 0.1667, 0.1883], ["Ga", 0.0, 0.5, 0.232], ["Ga", 0.1667, 0.8333, 0.232], ["Ga", 0.0, 0.0, 0.232], ["Ga", 0.1667, 0.3333, 0.232], ["Ga", 0.3333, 0.6667, 0.232], ["Ga", 0.3333, 0.1667, 0.232], ["Ga", 0.5, 0.5, 0.232], ["Ga", 0.6667, 0.8333, 0.232], ["Ga", 0.5, 0.0, 0.232], ["Ga", 0.6667, 0.3333, 0.232], ["Ga", 0.8333, 0.6667, 0.232], ["Ga", 0.8333, 0.1667, 0.232], ["N", 0.1667, 0.6667, 0.2463], ["N", 0.3333, 1.0, 0.2463], ["N", 0.1667, 0.1667, 0.2463], ["N", 0.3333, 0.5, 0.2463], ["N", 0.5, 0.8333, 0.2463], ["N", 0.5, 0.3333, 0.2463], ["N", 0.6667, 0.6667, 0.2463], ["N", 0.8333, 1.0, 0.2463], ["N", 0.6667, 0.1667, 0.2463], ["N", 0.8333, 0.5, 0.2463], ["N", 0.0, 0.8333, 0.2463], ["N", 1.0, 0.3333, 0.2463], ["H", 0.3333, 1.0, 0.2691], ["H", 0.1667, 0.1667, 0.2691], ["H", 0.3333, 0.5, 0.2691], ["H", 0.5, 0.8333, 0.2691], ["H", 0.6667, 0.6667, 0.2691], ["H", 0.6667, 0.1667, 0.2691], ["H", 0.8333, 0.5, 0.2691], ["H", 0.0, 0.8333, 0.2691], ["H", 1.0, 0.3333, 0.2691], ["O", 0.1209, 0.3385, 0.6684], ["Be", 0.157, 0.657, 0.6798], ["Be", 0.1402, 0.5652, 0.737], ["O", 0.6792, 0.6556, 0.7135], ["Be", 0.0132, 0.3803, 0.6838], ["Ta", 0.5327, 0.644, 0.6937], ["O", 0.999, 0.5519, 0.8615], ["O", 0.6267, 0.0567, 0.713], ["Be", 0.6864, 0.5649, 0.7794], ["O", 0.3939, 0.2023, 0.6682], ["O", 0.3802, 0.9561, 0.909], ["O", 0.8388, 0.2285, 0.7555], ["O", 0.2591, 0.5917, 0.7607], ["O", 0.6203, 0.2068, 0.9164], ["Be", 0.2264, 0.4609, 0.6911], ["Ta", 0.4993, 0.6139, 0.8298], ["O", 0.6378, 0.9803, 0.9144], ["O", 0.5423, 0.1705, 0.7561], ["Be", 0.8864, 0.5054, 0.8342], ["Ta", 0.0566, 0.3023, 0.8993], ["O", 0.7797, 0.0914, 0.6637], ["O", 0.9165, 0.0697, 0.8178], ["Be", 0.6562, 0.778, 0.7788], ["O", 0.0171, 0.8909, 0.8033], ["O", 0.0338, 0.7672, 0.7595], ["O", 0.6808, 0.3668, 0.6684], ["Ta", 0.5921, 0.1777, 0.8368], ["Ta", 0.4388, 0.9155, 0.7059], ["Be", 0.7876, 0.0867, 0.9274], ["O", 0.4461, 0.9062, 0.7544], ["Be", 0.3702, 0.5272, 0.7687], ["O", 0.6727, 0.378, 0.8511], ["O", 0.9508, 0.3893, 0.9114], ["O", 0.5378, 0.0643, 0.9605], ["O", 0.362, 0.4764, 0.7067], ["O", 0.1525, 0.1989, 0.916], ["Ta", 0.1864, 0.827, 0.921], ["Be", 0.3506, 0.3469, 0.7266], ["Be", 0.9384, 0.3917, 0.7813], ["Be", 0.6339, 0.8237, 0.9208], ["O", 0.6583, 0.8123, 0.6676], ["O", 0.2034, 0.1723, 0.8044], ["Be", 0.3883, 0.0242, 0.7548], ["O", 0.4614, 0.1668, 0.87], ["Be", 0.1914, 0.505, 0.9523], ["O", 0.641, 0.7909, 0.8157], ["O", 0.1829, 0.3585, 0.9632], ["Be", 0.6749, 0.5221, 0.8349], ["O", 0.8399, 0.6123, 0.826], ["O", 0.334, 0.3721, 0.7598], ["O", 0.3651, 0.6375, 0.8579], ["O", 0.2413, 0.4611, 0.9137], ["O", 0.7851, 0.2078, 0.8538], ["Be", 0.94, 0.5233, 0.8961], ["O", 0.9955, 0.5025, 0.6673], ["Be", 0.9256, 0.82, 0.7699], ["Be", 0.4124, 0.7347, 0.754], ["O", 0.1185, 0.9454, 0.9139], ["O", 0.1754, 0.7038, 0.7157], ["O", 0.5327, 0.5037, 0.6656], ["O", 0.0473, 0.8565, 0.7061], ["O", 0.3317, 0.6422, 0.9616], ["O", 0.2012, 0.833, 0.9613], ["Be", 0.2705, 0.3245, 0.7915], ["Be", 0.3131, 0.1206, 0.7997], ["O", 0.6997, 0.4552, 0.7592], ["Ta", 0.2042, 0.6816, 0.8551], ["Be", 0.1282, 0.8763, 0.7829], ["Be", 0.8996, 0.3727, 0.9475], ["O", 0.1009, 0.4339, 0.7149], ["O", 0.4547, 0.9459, 0.6658], ["O", 0.074, 0.318, 0.8572], ["O", 0.818, 0.187, 0.9552], ["Be", 0.7539, 0.1495, 0.6925], ["Ta", 0.5958, 0.3347, 0.8934], ["O", 0.7674, 0.7259, 0.7732], ["O", 0.2804, 0.6208, 0.6693], ["O", 0.6468, 0.7992, 0.9587], ["O", 0.8273, 0.6857, 0.9562], ["Ta", 0.6556, 0.0805, 0.7628], ["O", 0.5031, 0.6755, 0.7677], ["Be", 0.3495, 0.6277, 0.898], ["Be", 0.8033, 0.9702, 0.6765], ["Be", 0.0485, 0.0494, 0.8091], ["O", 0.8462, 0.5431, 0.71], ["Be", 0.1982, 0.5232, 0.7953], ["O", 0.8586, 0.6955, 0.6663], ["O", 0.0411, 0.4867, 0.9618], ["Be", 0.0669, 0.0376, 0.9284], ["O", 0.5279, 0.0, 0.858], ["Ta", 0.931, 0.2472, 0.8279], ["O", 0.9618, 0.9759, 0.956], ["Be", 0.8437, 0.5121, 0.7436], ["O", 0.4588, 0.369, 0.9075], ["O", 0.4631, 0.7554, 0.7149], ["O", 0.9692, 0.9686, 0.75], ["O", 0.0583, 0.3638, 0.7944], ["O", 0.5809, 0.5143, 0.8062], ["Be", 0.5748, 0.3201, 0.7455], ["O", 0.1409, 0.7794, 0.6633], ["O", 0.8553, 0.3043, 0.6996], ["O", 0.3487, 0.0193, 0.7179], ["O", 0.7072, 0.9332, 0.7628], ["O", 0.7784, 0.8266, 0.9122], ["Be", 0.6708, 0.2086, 0.9505], ["O", 0.2158, 0.1729, 0.713], ["Be", 0.3924, 0.9924, 0.8744], ["O", 0.9674, 0.9928, 0.6674], ["O", 0.2494, 0.8663, 0.8574], ["O", 0.1875, 0.6329, 0.815], ["Be", 0.3579, 0.1593, 0.7028], ["O", 0.9076, 0.1277, 0.9061], ["Be", 0.7799, 0.9074, 0.8354], ["O", 0.3285, 0.2052, 0.9607], ["O", 0.7718, 0.4925, 0.9047], ["Be", 0.0122, 0.7755, 0.6759], ["O", 0.273, 0.9974, 0.7779], ["Be", 0.8534, 0.6178, 0.9285], ["O", 0.7512, 0.3632, 0.9617], ["O", 0.8718, 0.8462, 0.8508], ["Be", 0.9118, 0.7735, 0.8282], ["O", 0.4888, 0.6939, 0.9146], ["O", 0.4618, 0.1806, 0.812], ["Be", 0.8306, 0.9685, 0.7435], ["Be", 0.9386, 0.3494, 0.7312], ["O", 0.2354, 0.6827, 0.8988], ["O", 0.002, 0.6608, 0.9162], ["Be", 0.5217, 0.0246, 0.926], ["O", 0.7196, 0.9254, 0.8648], ["Be", 0.8006, 0.8589, 0.8794], ["O", 0.3217, 0.4813, 0.8057], ["O", 0.482, 0.3149, 0.7167], ["Be", 0.8171, 0.8216, 0.9452], ["Be", 0.7834, 0.6239, 0.6961], ["Be", 0.8322, 0.4318, 0.6857], ["O", 0.6579, 0.0993, 0.8036], ["Ta", 0.3238, 0.3408, 0.9382], ["Be", 0.0933, 0.7724, 0.7287], ["O", 0.9676, 0.484, 0.7522], ["O", 0.5867, 0.5692, 0.8584], ["Ta", 0.0364, 0.021, 0.7092], ["O", 0.8627, 0.3815, 0.8116], ["Be", 0.6356, 0.9813, 0.8778], ["Be", 0.4771, 0.6579, 0.9485], ["O", 0.8525, 0.0163, 0.7106], ["O", 0.4695, 0.5069, 0.9593], ["Be", 0.5304, 0.3479, 0.6799]]}, "definitions": "The barrier for holes is the channel's valence edge less the insulator's, and that for electrons is the insulator's conduction edge less the channel's. By our own rule, the glass's valence edge passes over one filled level for every 20 anions, which in oxides usually puts it 0.2 to 0.7 eV under the highest, and with nitrogen can put it further. Its conduction edge passes over up to as many empty levels that are spread over fewer than ten atoms.", "run_times": ["r²SCAN and HSE06 on the channel's crystal (4 atoms): 11 s on 16 vCPUs (Intel Xeon).", "melt, quench and vibrations of the glass with PET-MAD, 6 runs (138 atoms): 2,430 to 3,084 s each on 4 vCPUs (AMD EPYC).", "r²SCAN relaxation of the glass in the DFT code, 6 runs (138 atoms): 204 to 614 s each on 16 vCPUs (Intel Xeon).", "levels of the glass in the DFT code, once with HSE06 and twice with dielectric-dependent PBE0, 6 runs (138 atoms): 223 to 727 s each on 16 vCPUs (AMD EPYC, Intel Xeon).", "melt and quench of the insulator on the channel with PET-MAD, 10 runs (315 atoms): 1,153 to 2,003 s each on 16 vCPUs (AMD EPYC, Intel Xeon).", "r²SCAN relaxation of the stack in the DFT code, 10 runs (405 atoms): 455 to 844 s each on 16 vCPUs (Intel Xeon)."]}